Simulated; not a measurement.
{"formula": "MgTiSiO5", "space_group": "Cc", "property": "piezoelectric response", "method": {"name": "r²SCAN, from the Berry phases and stresses of strained cells, the Born charges and the vibrations at Γ, at 0 K", "program": "dft", "known_error": "In our tests of r²SCAN on three crystals like wurtzite, d₃₃ was 2 to 20% from the measured one, and a soft crystal's coefficients, or those whose electrons' and atoms' parts largely cancel, can be much further off."}, "notes": ["The coefficients are the independent ones of one domain, in Voigt's notation, with x along a and y in the plane of a and b. e is for a held strain, and d for a free crystal. Both change sign in the inverted crystal.", "The remaining notes are on the crystal's structure and ground state.", "In a wide-gap oxide of Ti, V, Nb, Ta, Mo or W, the gap in r²SCAN is typically 0 to 15% below the measured edge of absorption, by our tests."], "caution": "The crystal's structure or ground state is in some doubt; see the notes after the results.", "structure": {"cell": {"a": 6.817, "b": 8.139, "c": 7.076, "beta": 115.12}, "sites": [["Mg", "4a", 0, 0.1771, 0], ["Ti", "4a", 0.0668, 0.5108, 0.3018], ["Si", "4a", 0.0835, 0.1583, 0.5641], ["O", "4a", 0.0221, 0.2549, 0.7336], ["O", "4a", 0.0647, 0.4149, 0.0656], ["O", "4a", 0.1728, 0.2883, 0.4447], ["O", "4a", 0.2486, 0.0078, 0.681], ["O", "4a", 0.3795, 0.447, 0.901]], "relaxed_in": "r²SCAN", "starting_structure": "a calculated one from the Alexandria database"}, "values": {"largest_longitudinal_e_C_per_m2": 9.06, "largest_longitudinal_d_pC_per_N": 78.7, "largest_shear_d_pC_per_N": 76.8, "size_of_hydrostatic_d_pC_per_N": 51.1, "largest_longitudinal_g_mV_m_per_N": 53.1, "largest_thickness_coupling_k2_percent": 41.9, "largest_shear_thickness_coupling_k2_percent": 28.7, "largest_clamped_film_e31f_C_per_m2": 5.17, "largest_harvesting_figure_GPa": 42.1, "e_C_per_m2": {"e11": -0.83, "e12": -0.25, "e13": 2.65, "e15": -1.42, "e24": -0.2, "e26": -0.13, "e31": -1.24, "e32": -1.02, "e33": -7.54, "e35": 2.63}, "d_pC_per_N": {"d11": -7.5, "d12": -7.6, "d13": 27.9, "d15": -18.5, "d24": -2.7, "d26": -1.4, "d31": -1.0, "d32": 17.9, "d33": -66.3, "d35": 44.0}, "elastic_constants_GPa": {"C11": 171, "C12": 85.5, "C13": 66.4, "C22": 305, "C23": 92.0, "C33": 149, "C44": 72.7, "C55": 89.8, "C66": 79.9, "C15": 41.1, "C25": -6.6, "C35": 17.6, "C46": 6.3}}, "ground_state": {"method": "r²SCAN", "program": "dft", "energy_above_hull_meV_per_atom": 62, "magnetic_order": "none"}, "notes_on_the_results": {"notes": ["The longitudinal e is largest in size along (x, y, z) = (−0.34, 0.00, 0.94), at −9.06 C/m². Of that, −0.07 comes from the electrons with the atoms held, and −8.99 from the atoms' shifts, to which the vibration at 101 cm⁻¹ (58% Ti and 34% O, by kinetic energy) gives −7.84.", "A plate's most nearly longitudinal thickness vibration has a coupling k² of up to 41.9%, with the plate's normal along (x, y, z) = (−0.28, 0.00, 0.96). Along it, the static permittivity with the cell held is 89.5, and the stiffness against stretching is 142 GPa. A shear thickness vibration's k² is up to 28.7%, with the normal along (x, y, z) = (−0.29, 0.69, 0.66). Its motion is along (x, y, z) = (−0.16, −0.65, 0.74), with an e of 3.31 C/m² in size and a stiffness at zero field of 58.5 GPa. The static permittivity along that normal is 52.6.", "In a film that its substrate holds in the plane, the transverse coefficient e₃₁,f, which is the charge on its faces for a stretch in the plane, is up to 5.17 C/m² in size, with the film's normal along (x, y, z) = (−0.36, 0.00, 0.93). With that normal, e₃₁,f is +5.17 C/m² for a stretch along (x, y, z) = (0.00, 1.00, 0.00), against +2.78 for one across that. Of the +5.17, +0.10 comes from the electrons with the atoms held, and +5.07 from the atoms' shifts, to which the vibration at 101 cm⁻¹ (58% Ti and 34% O, by kinetic energy) gives +3.98. The harvesting figure e₃₁,f²/ε is up to 42.1 GPa, with the normal along (x, y, z) = (−0.13, 0.91, 0.40), where e₃₁,f is 3.33 C/m² in size and the film's relative permittivity is 29.8.", "In size, the largest longitudinal d is 78.7 pC/N, along (x, y, z) = (−0.31, 0.00, 0.95). The largest voltage coefficient g of a plate with electrodes on its faces, which is d over the free crystal's permittivity, both along its normal, is 53.1 mV m/N, along (x, y, z) = (−0.24, 0.00, 0.97). The largest shear coefficient of any cut is 76.8 pC/N in size, with the field along (x, y, z) = (−0.51, −0.51, 0.69), and the shear in a plane that contains the field. The hydrostatic coefficient, which is the polarisation that an equal pressure on all sides gives, is 51.1 pC/N in size.", "The remaining notes are on the crystal's structure and ground state.", "The crystal's relaxation moved far from the starting structure."]}, "run_times": {"this_property": ["r²SCAN DFPT Γ-point phonons, permittivity and Born charges with their ground state (16 atoms, 63 k-points, further k-points of its own for the field's response): 73 s on 16 vCPUs (Intel Xeon).", "r²SCAN DFPT Γ-point phonons with their ground state (16 atoms, 245 k-points): 88 s on 16 vCPUs (Intel Xeon).", "r²SCAN single point with Berry-phase polarisation, 9 runs (16 atoms, 100 k-points): 24 to 38 s each on 4 vCPUs (Intel Xeon), summing to 4.7 min.", "Together these used 62 vCPU-minutes."]}}